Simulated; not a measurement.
{"series": "one dangling bond's passivants (at H136, a dangling bond on Si, backed by three Si (a centre of the Pb family)) in a stack of SiO₂ on Si(001) (model 2), by the passivant", "what_changes": "the passivant", "about": "These values are gathered from the members' own records, and the series may have further members that aren't given here. A pair of members is compared in the methods that have both. The methods disagree on it if two put it in opposite orders, each by more than any stated margin, and it's otherwise too close to tell if one is within that margin. Signs are counted likewise. A percentage is null where the mean size is within the margin. Agreement between methods doesn't show that they're right.", "quantities": [{"quantity": "the binding energy against the free atoms or radicals, in eV, with the Fermi level at mid-gap in Si", "methods_and_checks": ["Plane-wave PAW DFT, with waves that fade out about a cutoff of 510 eV and end at 561, the one k-point (¼, ¼, ¼) and 0.01 eV of Gaussian smearing. The meta-GGA r²SCAN and the screened hybrid HSE06 each relaxed all the atoms, at a fixed lattice. The learned potential PET-MAD proposed the forms. Each defect is in its lowest held charge, and a group such as OH is whole unless a note says otherwise. A layer's band edges are calculated apart, in the same functional on a k-mesh, and lined up by the potential at its inner atoms. They are the bulk material's, and lack a thin layer's confinement, though a monolayer's are those of the lone sheet. A crystal's have r²SCAN's shift from spin–orbit coupling, which nothing else has, and a glass's lie in the tails of its bands. Against 10 measured activation energies of H₂'s reaction with dangling bonds and of the H's loss, with zero-point terms, HSE06 was 0.35 eV off on average (16% of their size). That missed our marks, but beat predicting no change between like cases. The others' mean misses were: HISS 0.36 eV (17%), r²SCAN 0.39 eV (18%). At the Si and Ge of a channel, its barriers counted from H₂ in the gas were on average 0.33 eV too low (21%), and its energies to free an H atom 0.48 eV too high (18%). Some of the measured barriers count from H₂ dissolved in the oxide, which could move that first error by 0.1 eV (6%) either way. Those are all in Si, SiGe, SiC or SiO₂, and no other material's, passivant's or step's energy was checked. r²SCAN's anharmonic X–H stretches were on average 2.6% from 12 measured ones, some of them on free surfaces. That failed our check, as it did no better between like cases than predicting no change. Against 10 measured levels of dangling bonds at Si and SiC under SiO₂, HSE06 was 0.58 eV off on average (28% of the gap). That failed our check, as it did no better between like cases than predicting no change. On Si its +1/0 levels were on average 0.31 eV too low (28%), and its 0/−1 levels 0.13 eV too high (12%). On SiC those of a C adatom over a second-layer C, which may not be the measured centre, were 2.01 eV too high (62%). Against 46 measured levels of main-group defects in bulk crystals, placed in the middle of such stacks' channels, HSE06 gave a value for 43, and was 0.13 eV off on average (7% of the gap). That missed our marks, but beat predicting no change between like cases. Against 24 measured levels of transition metals placed likewise, HSE06 was 0.18 eV off on average (13% of the gap). That passed our check. Against 9 measured levels in insulators, which are less surely assigned, HSE06 gave a value for 7, and was 0.54 eV off on average (8% of the insulator's calculated gap), mostly too low. That missed our marks, but beat predicting no change between like cases. Against 36 measured valence offsets at insulators, HSE06 was 0.73 eV off on average (36% of their size), mostly too low. That missed our marks, but beat predicting no change between like cases. HSE06's isotropic hyperfine couplings were a median of 22% from 9 measured ones. That missed our marks, but beat predicting no change between like cases. For SiO₂ on Si(001) (model 2), the HSE06 barrier for holes from Si into amorphous SiO₂, as a mean over its interfaces, is 0.73 eV (16%) under the median of 4 laboratories' measurements. For SiO₂ on Si(001) (model 2), the HSE06 barrier for electrons from the valence edge of Si into amorphous SiO₂, as a mean over its interfaces, is 0.51 eV (12%) under the median of 2 laboratories' measurements. "], "members": [{"member": "F", "note": "The stack was built round an H atom at this site, so a larger passivant may have less room than one that was there as the insulator grew.", "HSE06": 5.38, "HISS": 5.49, "r²SCAN": 5.55}, {"member": "H", "HSE06": 3.4, "HISS": 3.45, "r²SCAN": 3.41}], "agreement": {"margin": 0.05, "all methods": {"on_each_member's_sign": {"agree": 2, "disagree": 0}, "on_each_pair's_order": {"agree": 1, "disagree": 0}}, "HISS against HSE06": {"on_each_member's_sign": {"agree": 2, "disagree": 0}, "on_each_pair's_order": {"agree": 1, "disagree": 0}, "mean_difference": 0.08, "mean_absolute_difference_as_percent_of_the_mean_size": 1.8, "mean_absolute_difference_in_changes_between_members_as_percent_of_their_mean_size": 3.0}, "r²SCAN against HSE06": {"on_each_member's_sign": {"agree": 2, "disagree": 0}, "on_each_pair's_order": {"agree": 1, "disagree": 0}, "mean_difference": 0.09, "mean_absolute_difference_as_percent_of_the_mean_size": 2.1, "mean_absolute_difference_in_changes_between_members_as_percent_of_their_mean_size": 8.1}}}, {"quantity": "the energy that passivation takes up, in eV, with atoms exchanged with their elements and the Fermi level at mid-gap in Si", "methods_and_checks": ["Plane-wave PAW DFT, with waves that fade out about a cutoff of 510 eV and end at 561, the one k-point (¼, ¼, ¼) and 0.01 eV of Gaussian smearing. The meta-GGA r²SCAN and the screened hybrid HSE06 each relaxed all the atoms, at a fixed lattice. The learned potential PET-MAD proposed the forms. Each defect is in its lowest held charge, and a group such as OH is whole unless a note says otherwise. A layer's band edges are calculated apart, in the same functional on a k-mesh, and lined up by the potential at its inner atoms. They are the bulk material's, and lack a thin layer's confinement, though a monolayer's are those of the lone sheet. A crystal's have r²SCAN's shift from spin–orbit coupling, which nothing else has, and a glass's lie in the tails of its bands. Against 10 measured activation energies of H₂'s reaction with dangling bonds and of the H's loss, with zero-point terms, HSE06 was 0.35 eV off on average (16% of their size). That missed our marks, but beat predicting no change between like cases. The others' mean misses were: HISS 0.36 eV (17%), r²SCAN 0.39 eV (18%). At the Si and Ge of a channel, its barriers counted from H₂ in the gas were on average 0.33 eV too low (21%), and its energies to free an H atom 0.48 eV too high (18%). Some of the measured barriers count from H₂ dissolved in the oxide, which could move that first error by 0.1 eV (6%) either way. Those are all in Si, SiGe, SiC or SiO₂, and no other material's, passivant's or step's energy was checked. r²SCAN's anharmonic X–H stretches were on average 2.6% from 12 measured ones, some of them on free surfaces. That failed our check, as it did no better between like cases than predicting no change. Against 10 measured levels of dangling bonds at Si and SiC under SiO₂, HSE06 was 0.58 eV off on average (28% of the gap). That failed our check, as it did no better between like cases than predicting no change. On Si its +1/0 levels were on average 0.31 eV too low (28%), and its 0/−1 levels 0.13 eV too high (12%). On SiC those of a C adatom over a second-layer C, which may not be the measured centre, were 2.01 eV too high (62%). Against 46 measured levels of main-group defects in bulk crystals, placed in the middle of such stacks' channels, HSE06 gave a value for 43, and was 0.13 eV off on average (7% of the gap). That missed our marks, but beat predicting no change between like cases. Against 24 measured levels of transition metals placed likewise, HSE06 was 0.18 eV off on average (13% of the gap). That passed our check. Against 9 measured levels in insulators, which are less surely assigned, HSE06 gave a value for 7, and was 0.54 eV off on average (8% of the insulator's calculated gap), mostly too low. That missed our marks, but beat predicting no change between like cases. Against 36 measured valence offsets at insulators, HSE06 was 0.73 eV off on average (36% of their size), mostly too low. That missed our marks, but beat predicting no change between like cases. HSE06's isotropic hyperfine couplings were a median of 22% from 9 measured ones. That missed our marks, but beat predicting no change between like cases. For SiO₂ on Si(001) (model 2), the HSE06 barrier for holes from Si into amorphous SiO₂, as a mean over its interfaces, is 0.73 eV (16%) under the median of 4 laboratories' measurements. For SiO₂ on Si(001) (model 2), the HSE06 barrier for electrons from the valence edge of Si into amorphous SiO₂, as a mean over its interfaces, is 0.51 eV (12%) under the median of 2 laboratories' measurements. "], "members": [{"member": "F", "note": "The stack was built round an H atom at this site, so a larger passivant may have less room than one that was there as the insulator grew.", "HSE06": -4.61, "HISS": -4.85, "r²SCAN": -4.69}, {"member": "H", "HSE06": -1.13, "HISS": -1.19, "r²SCAN": -1.08}], "agreement": {"margin": 0.05, "all methods": {"on_each_member's_sign": {"agree": 2, "disagree": 0}, "on_each_pair's_order": {"agree": 1, "disagree": 0}}, "HISS against HSE06": {"on_each_member's_sign": {"agree": 2, "disagree": 0}, "on_each_pair's_order": {"agree": 1, "disagree": 0}, "mean_difference": -0.15, "mean_absolute_difference_as_percent_of_the_mean_size": 5.2, "mean_absolute_difference_in_changes_between_members_as_percent_of_their_mean_size": 5.2}, "r²SCAN against HSE06": {"on_each_member's_sign": {"agree": 2, "disagree": 0}, "on_each_pair's_order": {"agree": 1, "disagree": 0}, "mean_difference": -0.015, "mean_absolute_difference_as_percent_of_the_mean_size": 2.3, "mean_absolute_difference_in_changes_between_members_as_percent_of_their_mean_size": 3.7}}}]}